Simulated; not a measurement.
{"material": "ZrO2 with La on 6.25% of the cation sites and Nb on 6.25% of the cation sites, as a (001) film at -2% biaxial strain", "wanted": "its permittivity, stiffness and piezoelectric constants", "series": ["Fluorite oxides with 2 La on cation sites and 2 Nb on cation sites, in a cell of 32 formula units, as a (001) film at -2% strain: the host changes", "ZrO2 with 2 X on cation sites and 2 Nb on cation sites, in a cell of 32 formula units, as a (001) film at -2% strain: the element X changes", "ZrO2 with 2 La on cation sites and 2 Nb on cation sites, in a cell of 32 formula units, as a (001) film: the strain changes"], "method": "Plane-wave PAW DFT in our DFT code, at 0 K, in a neutral periodic cell of 32 formula units, Zr28La2Nb2O64, with a smooth cutoff centred at 570 eV (510 in HSE06). Structures were searched with the learned potential PET-MAD, and relaxed on the forces of r²SCAN+rVV10. The cations are in one fixed quasi-random arrangement. The search for the tetragonal phase leans against forms in which Hf and Zr lose their eighth bond, so such a form can lie lower. The film is a bulk cell with no surfaces, whose plane is held at this strain from the same composition's stress-free polar phase (positive is tensile). It can stretch and shear out of that plane. The other phases are clamped to that plane, each in the lowest of the orientations that fit it best. One that wasn't found may last in an orientation that fits less well. Values in r²SCAN, PBEsol and LDA are each relaxed again in that functional, on its own lattice. Gaps are between the last filled and the first empty level on four k-points that include Γ, after a search for lower electronic states, and HSE06's are on the r²SCAN+rVV10 structures. Optical permittivities and Born charges are by perturbation theory, on k-points that our DFT code refines. The ions' harmonic response, the stiffness and the Berry phases are by finite differences on the k-point (¼, ¼, ¼).", "definitions": "Permittivities are relative and at fixed strain, stiffnesses are at fixed field, and piezoelectric constants are the proper ones. All are those of one domain, with no part from moving walls, hopping defects or a change of phase. Axes 1, 2 and 3 are x, y and z, which lie along or near each cell's a, b and c. In the polar phase a is the long axis, and c points along the polarisation as counted from the fluorite structure. The tetragonal phase has a cell like the fluorite's, and its fourfold axis is that of its largest shift, which is usually a. d33f is along the normal of the film, with the plane across it clamped. A mean is a third of the trace. Stiffnesses are the slopes of the stress in the strained state, and C13 is that of σ3. The effective polar frequency is that at which one vibration with all the Born charges' strength would give the ions' part of the permittivity. The shifts are means along axis 3, for a field or a strain along it, and linearity is tested only there. Coordinations are Hoppe's effective ones.", "known_errors": ["Mean errors of r²SCAN+rVV10 against measurements at room temperature, with marks that were set beforehand: monoclinic and polar fluorites' static permittivity, 17% on 4 values (mark 25%); bulk yttria-stabilised zirconia's static permittivity, 21% on 4 values (mark 20%) and 44% on 1 change with doping, which misses; doped tetragonal and cubic films' static permittivity, 41% on 6 values (mark 25%), which misses; yttria-stabilised zirconia's optical permittivity, 9% on 1 value (mark 10%).", "For HfO2 and its alloys alone, the sizes were off by these amounts: static permittivity −31 to +145% (8 values).", "For ZrO2 and its alloys alone, the sizes were off by these amounts: static permittivity −11 to +27% (6 values); optical permittivity +9% (1 value).", "Laboratories differ by up to about half on these permittivities. Stiffnesses, piezoelectric constants, strained films and uncompensated vacancies weren't checked against measurements.", "Against denser k-meshes, in one or two doped cells, the semilocal permittivities, stiffnesses and e33 moved by 0.2% at most, and the shears' e by under 2%, but the one k-point splits tetragonal HfO2's two equal principal values by up to 6%.", "In 16 polar cells VASP, along our DFT code's patterns of shifts, differed on average by 2.9% in the ions' part of ε33, 3.7% in e33 and 0.6% in C33.", "In 3 doped hafnias, the standard deviation between two or three quasi-random arrangements was 0 to 2% in the monoclinic phase's mean static permittivity, 1 to 5% in the polar one's, 18 to 39% in the tetragonal one's and 7 to 43% in e33.", "In 5 doped zirconias, the standard deviation between two or three quasi-random arrangements was 0 to 1% in the monoclinic phase's mean static permittivity, 1 to 10% in the polar one's, 2 to 7% in the tetragonal one's and 3 to 32% in e33."], "phases": {"polar orthorhombic (Pca2₁)": {"mean_static_permittivity": {"r²SCAN+rVV10": 26.3, "r²SCAN": 27.0, "PBEsol": 27.7, "LDA": 26.6}, "static_permittivity_normal_to_the_film": {"r²SCAN+rVV10": 30.0, "r²SCAN": 30.8, "PBEsol": 31.0, "LDA": 30.5}, "static_permittivity_11_22_33": {"r²SCAN+rVV10": [21.8, 27.0, 30.0], "r²SCAN": [22.3, 27.9, 30.8], "PBEsol": [23.0, 29.1, 31.0], "LDA": [21.6, 27.8, 30.5]}, "mean_optical_permittivity": {"r²SCAN+rVV10": 5.14, "r²SCAN": 5.12, "PBEsol": 5.61, "LDA": 5.6}, "e33_C_per_m2": {"r²SCAN+rVV10": -1.32, "r²SCAN": -1.04, "PBEsol": -1.17, "LDA": -1.59}, "e31_C_per_m2": {"r²SCAN+rVV10": -1.07, "r²SCAN": -1.24, "PBEsol": -0.89, "LDA": -0.56}, "e32_C_per_m2": {"r²SCAN+rVV10": -1.92, "r²SCAN": -1.84, "PBEsol": -1.74, "LDA": -1.7}, "e15_C_per_m2": {"r²SCAN+rVV10": -0.06, "r²SCAN": -0.09, "PBEsol": -0.04, "LDA": 0.04}, "e24_C_per_m2": {"r²SCAN+rVV10": 1.0, "r²SCAN": 1.0, "PBEsol": 1.06, "LDA": 1.16}, "d33f_pm_per_V": {"r²SCAN+rVV10": -3.63, "r²SCAN": -2.8, "PBEsol": -3.27, "LDA": -4.31}, "C11_C22_C33_GPa": {"r²SCAN+rVV10": [411, 383, 383], "r²SCAN": [396, 384, 388], "PBEsol": [398, 374, 378], "LDA": [426, 393, 395]}, "C23_C13_C12_GPa": {"r²SCAN+rVV10": [147, 136, 186], "r²SCAN": [147, 130, 176], "PBEsol": [148, 138, 183], "LDA": [158, 155, 201]}, "C44_C55_C66_GPa": {"r²SCAN+rVV10": [84, 90, 133], "r²SCAN": [82, 85, 129], "PBEsol": [77, 84, 127], "LDA": [79, 90, 135]}, "gap_eV": {"r²SCAN+rVV10": 3.54, "r²SCAN": 3.54, "PBEsol": 3.11, "LDA": 3.13, "HSE06": 4.64}, "lattice_constants_A": {"r²SCAN+rVV10": [5.187, 4.995, 5.19], "r²SCAN": [5.206, 5.006, 5.201], "PBEsol": [5.172, 4.985, 5.18], "LDA": [5.126, 4.951, 5.145]}, "what_explains_them_in_r²SCAN+rVV10": {"angles_deg": [89.4, 89.7, 90.0], "volume_per_cation_site_A3": 33.62, "density_g_per_cm3": 6.239, "by_element": {"La": {"coordination": 6.8, "bond_A": 2.357, "bader_charge_e": 2.14, "mean_born_charge_e": 4.39, "shift_against_O_pm_per_MV_per_cm": 1.35, "shift_against_O_pm_per_percent_of_strain": -2.03}, "Zr": {"coordination": 6.7, "bond_A": 2.133, "bader_charge_e": 2.68, "mean_born_charge_e": 5.41, "shift_against_O_pm_per_MV_per_cm": 1.02, "shift_against_O_pm_per_percent_of_strain": -1.01}, "Nb": {"coordination": 6.5, "bond_A": 2.034, "bader_charge_e": 2.88, "mean_born_charge_e": 6.29, "shift_against_O_pm_per_MV_per_cm": 0.95, "shift_against_O_pm_per_percent_of_strain": -1.01}, "O": {"coordination": 3.3, "bond_A": 2.129, "bader_charge_e": -1.33, "mean_born_charge_e": -2.7}}, "mean_stress_in_the_plane_GPa": -9.0, "anions'_mean_polar_shift_A": 0.295, "effective_polar_frequency_per_cm": 302, "ions'_part_of_the_permittivity_33": {"linear": 24.9, "between fields of ±1 MV/cm": 24.9}, "with_the_ions_clamped": {"e33_C_per_m2": 0.69, "C33_GPa": 432}, "ions'_part_of_e33_C_per_m2": {"linear": -2.02, "between strains of ±0.5%": -2.02}}}, "tetragonal (P4₂/nmc)": {"orientation": "It has its fourfold axis along the film's normal.", "mean_static_permittivity": {"r²SCAN+rVV10": 40.1, "r²SCAN": 45.0, "PBEsol": 42.0, "LDA": 36.8}, "static_permittivity_normal_to_the_film": {"r²SCAN+rVV10": 22.0, "r²SCAN": 21.2, "PBEsol": 24.8, "LDA": 27.7}, "static_permittivity's_principal_values": {"r²SCAN+rVV10": [22.0, 47.8, 50.7], "r²SCAN": [21.2, 53.3, 60.4], "PBEsol": [24.7, 45.5, 55.9], "LDA": [27.6, 32.2, 50.7]}, "mean_optical_permittivity": {"r²SCAN+rVV10": 5.13, "r²SCAN": 5.1, "PBEsol": 5.62, "LDA": 5.63}, "gap_eV": {"r²SCAN+rVV10": 3.7, "r²SCAN": 3.73, "PBEsol": 3.27, "LDA": 3.23, "HSE06": 4.8}, "lattice_constants_A": {"r²SCAN+rVV10": [5.187, 4.995, 5.239], "r²SCAN": [5.206, 5.006, 5.268], "PBEsol": [5.172, 4.985, 5.209], "LDA": [5.126, 4.951, 5.142]}, "share_of_Hf_and_Zr_with_eight_bonds_of_those_that_vacancies_allow": {"r²SCAN+rVV10": 1.0, "r²SCAN": 0.96, "PBEsol": 1.0, "LDA": 1.0}, "what_explains_them_in_r²SCAN+rVV10": {"angles_deg": [90.1, 90.0, 90.0], "volume_per_cation_site_A3": 33.94, "density_g_per_cm3": 6.18, "by_element": {"La": {"coordination": 7.9, "bond_A": 2.408, "bader_charge_e": 2.15, "mean_born_charge_e": 4.29, "shift_against_O_pm_per_MV_per_cm": 0.52}, "Zr": {"coordination": 6.6, "bond_A": 2.147, "bader_charge_e": 2.69, "mean_born_charge_e": 5.46, "shift_against_O_pm_per_MV_per_cm": 0.68}, "Nb": {"coordination": 4.3, "bond_A": 1.914, "bader_charge_e": 2.83, "mean_born_charge_e": 6.08, "shift_against_O_pm_per_MV_per_cm": 0.7}, "O": {"coordination": 3.2, "bond_A": 2.14, "bader_charge_e": -1.33, "mean_born_charge_e": -2.71}}, "mean_stress_in_the_plane_GPa": -3.4, "anions'_mean_tetragonal_shift_along_a_b_c_A": [0.13, 0.03, 0.24], "effective_polar_frequency_per_cm": 232, "ions'_part_of_the_permittivity_33": {"linear": 17.1, "between fields of ±1 MV/cm": 17.1}}}, "monoclinic (P2₁/c)": {"orientation": "It has its long axis (when stress-free) along the film's normal and its twofold axis in the film's plane.", "mean_static_permittivity": {"r²SCAN+rVV10": 21.3, "r²SCAN": 21.5, "PBEsol": 21.6, "LDA": 20.0}, "static_permittivity_normal_to_the_film": {"r²SCAN+rVV10": 17.2, "r²SCAN": 17.4, "PBEsol": 17.7, "LDA": 16.8}, "static_permittivity's_principal_values": {"r²SCAN+rVV10": [17.0, 22.1, 24.8], "r²SCAN": [17.1, 22.6, 24.8], "PBEsol": [17.6, 22.5, 24.9], "LDA": [16.6, 21.0, 22.4]}, "mean_optical_permittivity": {"r²SCAN+rVV10": 4.94, "r²SCAN": 4.92, "PBEsol": 5.4, "LDA": 5.44}, "gap_eV": {"r²SCAN+rVV10": 3.58, "r²SCAN": 3.58, "PBEsol": 3.11, "LDA": 3.09, "HSE06": 4.67}, "lattice_constants_A": {"r²SCAN+rVV10": [5.187, 4.995, 5.456], "r²SCAN": [5.206, 5.006, 5.467], "PBEsol": [5.172, 4.985, 5.431], "LDA": [5.126, 4.951, 5.328]}, "what_explains_them_in_r²SCAN+rVV10": {"angles_deg": [97.7, 89.9, 90.0], "volume_per_cation_site_A3": 35.03, "density_g_per_cm3": 5.987, "by_element": {"La": {"coordination": 6.5, "bond_A": 2.339, "bader_charge_e": 2.14, "mean_born_charge_e": 4.36, "shift_against_O_pm_per_MV_per_cm": 0.49}, "Zr": {"coordination": 6.5, "bond_A": 2.123, "bader_charge_e": 2.68, "mean_born_charge_e": 5.33, "shift_against_O_pm_per_MV_per_cm": 0.48}, "Nb": {"coordination": 5.9, "bond_A": 2.01, "bader_charge_e": 2.87, "mean_born_charge_e": 6.3, "shift_against_O_pm_per_MV_per_cm": 0.5}, "O": {"coordination": 3.2, "bond_A": 2.123, "bader_charge_e": -1.33, "mean_born_charge_e": -2.67}}, "mean_stress_in_the_plane_GPa": -7.9, "effective_polar_frequency_per_cm": 337, "ions'_part_of_the_permittivity_33": {"linear": 12.4, "between fields of ±1 MV/cm": 12.4}}}}, "changes": {"from": "ZrO2 with La on 6.25% of the cation sites and Nb on 6.25% of the cation sites, as a (001) film at 0% biaxial strain", "the polar phase's static permittivity normal to the film": {"r²SCAN+rVV10": -0.5, "r²SCAN": -1.1, "PBEsol": -0.2, "LDA": 1.5, "methods_agree_on_the_sign": "no"}, "the polar phase's e33, in C/m²": {"r²SCAN+rVV10": 0.66, "r²SCAN": 0.76, "PBEsol": 0.64, "LDA": 0.45, "methods_agree_on_the_sign": "yes"}, "the polar phase's d33 with its plane clamped, in pm/V": {"r²SCAN+rVV10": 2.15, "r²SCAN": 2.32, "PBEsol": 2.1, "LDA": 1.62, "methods_agree_on_the_sign": "yes"}, "the monoclinic phase's static permittivity normal to the film, with its long axis (when stress-free) along the film's normal and its twofold axis in the film's plane": {"r²SCAN+rVV10": -0.5, "r²SCAN": -0.7, "PBEsol": -0.5, "LDA": -0.3, "methods_agree_on_the_sign": "yes"}}, "r²SCAN+rVV10_structure_of_the_polar_phase": {"cell_A": [[10.374, 0.0, 0.0], [0.0, 9.991, 0.0], [0.047, 0.111, 10.379]], "fractional_positions": {"La": "0.9935 0.9990 0.9938; 0.4927 0.4996 0.4966", "Zr": "0.9839 0.9914 0.4998; 0.0143 0.7544 0.7459; 0.0149 0.7580 0.2514; 0.9854 0.4902 0.9998; 0.9820 0.4913 0.5007; 0.0167 0.2613 0.7461; 0.0177 0.2619 0.2559; 0.7624 0.9888 0.7498; 0.7663 0.9883 0.2512; 0.7363 0.7598 0.0032; 0.7346 0.7633 0.5038; 0.7652 0.4906 0.2469; 0.7300 0.2588 0.0033; 0.7359 0.2537 0.4975; 0.4831 0.9905 0.9986; 0.4845 0.9915 0.5021; 0.5128 0.7608 0.7519; 0.5164 0.7632 0.2474; 0.4845 0.4915 0.0009; 0.5148 0.2578 0.7516; 0.2638 0.9888 0.7489; 0.2625 0.9905 0.2481; 0.2345 0.7529 0.9971; 0.2309 0.7609 0.4991; 0.2656 0.4872 0.7522; 0.2642 0.4905 0.2487; 0.2349 0.2610 0.0040; 0.2349 0.2591 0.5015", "Nb": "0.7659 0.4879 0.7534; 0.5148 0.2556 0.2500", "O": "0.8630 0.8420 0.8655; 0.8790 0.8538 0.6229; 0.8692 0.8537 0.3760; 0.8715 0.8431 0.1317; 0.9306 0.5767 0.8083; 0.8072 0.5844 0.5778; 0.9296 0.5884 0.3195; 0.8130 0.5836 0.0642; 0.8613 0.3533 0.8712; 0.8826 0.3540 0.6240; 0.8654 0.3565 0.3755; 0.8828 0.3544 0.1246; 0.9252 0.0920 0.7914; 0.8107 0.0847 0.5600; 0.9302 0.0919 0.3212; 0.8043 0.0954 0.0789; 0.6175 0.8865 0.8764; 0.6293 0.9092 0.6259; 0.6185 0.8947 0.3758; 0.6300 0.8978 0.1242; 0.6871 0.6454 0.8138; 0.5686 0.6855 0.5789; 0.6761 0.6508 0.3311; 0.5681 0.6608 0.0669; 0.6198 0.3984 0.8728; 0.6476 0.3853 0.6364; 0.6200 0.3788 0.3581; 0.6281 0.3930 0.1236; 0.6754 0.1523 0.8318; 0.5612 0.1667 0.5656; 0.6750 0.1560 0.3154; 0.5560 0.1638 0.0778; 0.3675 0.8538 0.8751; 0.3806 0.8565 0.6265; 0.3679 0.8578 0.3739; 0.3850 0.8525 0.1217; 0.4343 0.5888 0.8192; 0.3037 0.5979 0.5810; 0.4277 0.5926 0.2924; 0.3125 0.5807 0.0598; 0.3713 0.3524 0.8780; 0.3729 0.3438 0.6322; 0.3688 0.3428 0.3640; 0.3848 0.3487 0.1274; 0.4306 0.0873 0.8170; 0.3143 0.0856 0.5648; 0.4369 0.0943 0.3108; 0.3126 0.0840 0.0653; 0.1264 0.8796 0.8612; 0.1292 0.8948 0.6212; 0.1150 0.8965 0.3731; 0.1426 0.8803 0.1311; 0.1748 0.6472 0.8239; 0.0563 0.6641 0.5639; 0.1810 0.6574 0.3231; 0.0596 0.6613 0.0664; 0.1166 0.3882 0.8772; 0.1296 0.3980 0.6256; 0.1190 0.3959 0.3784; 0.1316 0.4053 0.1258; 0.1743 0.1502 0.8318; 0.0665 0.1621 0.5688; 0.1840 0.1569 0.3254; 0.0768 0.1749 0.0904"}}, "run_times": ["one phase's search with PET-MAD, and its r²SCAN+rVV10 relaxations in our DFT code, 6 runs (96 atoms): 194 to 355 s each on 8 vCPUs (AMD EPYC).", "one phase's r²SCAN+rVV10 relaxations in our DFT code as a clamped film, with starts and steps from PET-MAD, 3 runs (96 atoms): 152 to 582 s each on 8 vCPUs (Intel Xeon).", "r²SCAN+rVV10 relaxations and responses to fields and strains, for 3 phases, in our DFT code (96 atoms): 4,717 s on 16 vCPUs (AMD EPYC 9755).", "the phases relaxed again in r²SCAN, in our DFT code, with steps from PET-MAD (96 atoms): 192 s on 8 vCPUs (AMD EPYC).", "r²SCAN relaxations and responses to fields and strains, for 3 phases, in our DFT code (96 atoms): 2,280 s on 16 vCPUs (Intel Xeon 6975P-C).", "the phases relaxed again in PBEsol, in our DFT code, with steps from PET-MAD (96 atoms): 178 s on 8 vCPUs (Intel Xeon).", "PBEsol relaxations and responses to fields and strains, for 3 phases, in our DFT code (96 atoms): 2,020 s on 16 vCPUs (Intel Xeon).", "the phases relaxed again in LDA, in our DFT code, with steps from PET-MAD (96 atoms): 208 s on 8 vCPUs (Intel Xeon).", "LDA relaxations and responses to fields and strains, for 3 phases, in our DFT code (96 atoms): 1,066 s on 16 vCPUs (Intel Xeon).", "HSE06 single points in our DFT code, with a search for lower electronic states (96 atoms): 628 s on 16 vCPUs (AMD EPYC)."]}